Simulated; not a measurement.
{"formula": "C14H11NO2S", "space_group": "P-1", "property": "electric field gradients and quadrupole couplings", "method": {"name": "r²SCAN+rVV10", "program": "dft", "known_error": "In our tests on 74 crystals, 83 quadrupole couplings of various elements lay typically 10% from the measured ones, and within 25% four times in five, though small ones can be far off."}, "notes": ["The gradients are for atoms at rest. Vzz is the tensor's principal value of largest size. A coupling is the size of eQVzz/h, for the isotope's tabulated quadrupole moment Q (Stone, IAEA, INDC(NDS)-0833, 2021). A site's number counts its element's sites in the structure's order.", "Our tests had no ²H, and no ¹⁴N in a molecule. Where water or a CH₃, NH₃ or NH₄ group turns, a measured coupling is an average, and can be far smaller.", "The remaining notes are on the crystal's structure and ground state.", "In a crystal of molecules, the gap in r²SCAN+rVV10 was typically 35 to 45% narrower than by G₀W₀ in our tests."], "values": {"sites": {"C1": {"Vzz_1e21_V_per_m2": 3.1, "asymmetry": 0.07}, "C2": {"Vzz_1e21_V_per_m2": 3.46, "asymmetry": 0.04}, "C3": {"Vzz_1e21_V_per_m2": 2.87, "asymmetry": 0.18}, "C4": {"Vzz_1e21_V_per_m2": 3.07, "asymmetry": 0.12}, "C5": {"Vzz_1e21_V_per_m2": 2.94, "asymmetry": 0.17}, "C6": {"Vzz_1e21_V_per_m2": 3.07, "asymmetry": 0.27}, "C7": {"Vzz_1e21_V_per_m2": 2.87, "asymmetry": 0.11}, "C8": {"Vzz_1e21_V_per_m2": 3.1, "asymmetry": 0.04}, "C9": {"Vzz_1e21_V_per_m2": 2.42, "asymmetry": 0.53}, "C10": {"Vzz_1e21_V_per_m2": -2.06, "asymmetry": 0.09}, "C11": {"Vzz_1e21_V_per_m2": 2.29, "asymmetry": 0.76}, "C12": {"Vzz_1e21_V_per_m2": 2.98, "asymmetry": 0.12}, "C13": {"Vzz_1e21_V_per_m2": 3.07, "asymmetry": 0.25}, "C14": {"Vzz_1e21_V_per_m2": 3.03, "asymmetry": 0.5}, "H1": {"Vzz_1e21_V_per_m2": 2.88, "asymmetry": 0.06, "isotope": "2H", "quadrupole_coupling_size_MHz": 0.199, "highest_NQR_line_MHz": 0.152}, "H2": {"Vzz_1e21_V_per_m2": 2.82, "asymmetry": 0.06, "isotope": "2H", "quadrupole_coupling_size_MHz": 0.195, "highest_NQR_line_MHz": 0.149}, "H3": {"Vzz_1e21_V_per_m2": 2.85, "asymmetry": 0.06, "isotope": "2H", "quadrupole_coupling_size_MHz": 0.197, "highest_NQR_line_MHz": 0.151}, "H4": {"Vzz_1e21_V_per_m2": 2.9, "asymmetry": 0.06, "isotope": "2H", "quadrupole_coupling_size_MHz": 0.2, "highest_NQR_line_MHz": 0.153}, "H5": {"Vzz_1e21_V_per_m2": 2.92, "asymmetry": 0.04, "isotope": "2H", "quadrupole_coupling_size_MHz": 0.202, "highest_NQR_line_MHz": 0.154}, "H6": {"Vzz_1e21_V_per_m2": 2.87, "asymmetry": 0.07, "isotope": "2H", "quadrupole_coupling_size_MHz": 0.199, "highest_NQR_line_MHz": 0.153}, "H7": {"Vzz_1e21_V_per_m2": 2.76, "asymmetry": 0.07, "isotope": "2H", "quadrupole_coupling_size_MHz": 0.191, "highest_NQR_line_MHz": 0.147}, "H8": {"Vzz_1e21_V_per_m2": 2.84, "asymmetry": 0.05, "isotope": "2H", "quadrupole_coupling_size_MHz": 0.196, "highest_NQR_line_MHz": 0.149}, "H9": {"Vzz_1e21_V_per_m2": 2.81, "asymmetry": 0.07, "isotope": "2H", "quadrupole_coupling_size_MHz": 0.194, "highest_NQR_line_MHz": 0.149}, "H10": {"Vzz_1e21_V_per_m2": 2.76, "asymmetry": 0.06, "isotope": "2H", "quadrupole_coupling_size_MHz": 0.191, "highest_NQR_line_MHz": 0.146}, "H11": {"Vzz_1e21_V_per_m2": 2.68, "asymmetry": 0.08, "isotope": "2H", "quadrupole_coupling_size_MHz": 0.185, "highest_NQR_line_MHz": 0.143}, "O1": {"Vzz_1e21_V_per_m2": 11.6, "asymmetry": 0.08, "isotope": "17O", "quadrupole_coupling_size_MHz": 7.2, "highest_NQR_line_MHz": 2.16}, "O2": {"Vzz_1e21_V_per_m2": 12.0, "asymmetry": 0.13, "isotope": "17O", "quadrupole_coupling_size_MHz": 7.42, "highest_NQR_line_MHz": 2.22}, "N": {"Vzz_1e21_V_per_m2": 7.54, "asymmetry": 0.73, "Vzz_axis": "at 44° to its shortest bond (to C)", "isotope": "14N", "quadrupole_coupling_size_MHz": 3.73, "highest_NQR_line_MHz": 3.48}, "S": {"Vzz_1e21_V_per_m2": 3.78, "asymmetry": 0.22, "isotope": "33S", "quadrupole_coupling_size_MHz": 6.35, "highest_NQR_line_MHz": 3.2}}}, "structure": {"cell": {"a": 8.018, "b": 9.448, "c": 9.548, "alpha": 117.42, "beta": 113.32, "gamma": 92.18}, "sites": [["C", "2i", 0.01, 0.0435, 0.222], ["C", "2i", 0.038, 0.8279, 0.8056], ["C", "2i", 0.0941, 0.2888, 0.2141], ["C", "2i", 0.1239, 0.3207, 0.7169], ["C", "2i", 0.128, 0.3772, 0.8814], ["C", "2i", 0.1932, 0.028, 0.2701], ["C", "2i", 0.2324, 0.4206, 0.6967], ["C", "2i", 0.2418, 0.5331, 0.0254], ["C", "2i", 0.2772, 0.2735, 0.2602], ["C", "2i", 0.3226, 0.1447, 0.2879], ["C", "2i", 0.3476, 0.577, 0.8414], ["C", "2i", 0.3524, 0.6328, 0.0063], ["C", "2i", 0.4411, 0.3846, 0.2924], ["C", "2i", 0.4644, 0.685, 0.822], ["H", "2i", 0.0334, 0.2001, 0.6034], ["H", "2i", 0.0555, 0.3908, 0.1971], ["H", "2i", 0.0963, 0.0421, 0.7905], ["H", "2i", 0.0405, 0.3014, 0.8972], ["H", "2i", 0.1811, 0.8179, 0.841], ["H", "2i", 0.2247, 0.3784, 0.5672], ["H", "2i", 0.2351, 0.9323, 0.2983], ["H", "2i", 0.2439, 0.579, 0.1532], ["H", "2i", 0.4427, 0.7538, 0.1188], ["H", "2i", 0.4548, 0.5167, 0.3561], ["H", "2i", 0.4664, 0.1887, 0.0655], ["O", "2i", 0.3459, 0.7848, 0.4484], ["O", "2i", 0.3884, 0.9686, 0.7524], ["N", "2i", 0.3832, 0.663, 0.6408], ["S", "2i", 0.4336, 0.8334, 0.6335]], "relaxed_in": "r²SCAN+rVV10", "starting_structure": "a measured one from the Crystallography Open Database"}, "ground_state": {"method": "r²SCAN+rVV10", "program": "dft", "energy_above_hull_meV_per_atom": 263, "magnetic_order": "none"}, "notes_on_the_results": {"notes": ["By Löwdin's projections, N's p orbital along the axis of Vzz holds 1.09 electrons, and the two across it 1.43 each on average. These counts move charge from anions to cations, so they compare only between sites with like neighbours, and to about 0.03 electron. In our tests such counts followed large changes of a gradient, but not always those of about 10%.", "The remaining notes are on the crystal's structure and ground state.", "Its volume ends 7% smaller than in the measured structure from which it began. The calculation leaves out thermal and zero-point expansion."]}, "run_times": {"this_property": ["r²SCAN+rVV10 single point with electric field gradients (58 atoms, 80 k-points): 31 s on 16 vCPUs (Intel Xeon).", "r²SCAN+rVV10 single point (58 atoms, 80 k-points): 48 s on 16 vCPUs (Intel Xeon).", "Together these used 21 vCPU-minutes."]}}